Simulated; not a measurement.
{"formula": "Sr2Ir2InSn3", "space_group": "Cm", "property": "orbital make-up of the electronic states", "method": {"name": "r²SCAN, with Löwdin's projections of the states", "program": "our DFT code", "known_error": "In our tests on 61 crystals, our DFT code and VASP agreed within 0.05 eV on a centre and 1 point on a share nine times in ten, but another choice of orbitals often changes a share by 10 to 60% of itself, and typically moves a centre by 0.1 eV, or by 0.3 for an early metal's d and 0.7 for a metal's p."}, "notes": ["Our DFT code projects the states on free atoms' orbitals, made orthogonal by Löwdin's method, and our own script averages over energy, so counts and shares are approximate.", "A shell's centre is the mean energy of the middle 80% of its filled states, over all its element's atoms, and its marks are the means around their 10% and 90% points. Its count includes its share of the bonds, so a formally empty shell has one too.", "Energies are from the Fermi level, and states are counted down to −12 eV, or −17 for In 5s, In 5p, Sn 5s and Sn 5p. A shell may have gaps between its marks, so its centre is a mean and needn't be a level. Weight in a distant band can pull a mark far out, and the centre too.", "Densities of states are of both spins, and are converged to about 5%, except beside narrow peaks and in dips. Those at the Fermi level are averaged over about 0.1 eV, so beside a steep edge they take in its tail.", "The rest of the states lies in shells that aren't named, such as most elements' outer s, or in no orbital, as between the atoms. Most metals' empty p shells aren't projected on, so their neighbours' counts and shares take in part of that weight.", "The empty d shell of Sr is projected on for the shares, and not for the counts.", "The d shell of Sr is wide enough to take in part of the neighbours' states, so its weight at the Fermi level can be too high.", "These states are calculated without spin–orbit coupling, which would split In 5p, Ir 5d and Sn 5p."], "structure": {"cell": {"a": 11.527, "b": 4.398, "c": 7.669, "beta": 90.37}, "sites": [["Sr", "2a", 0, 0, 0], ["Sr", "2a", 0.1208, 0, 0.5019], ["Ir", "2a", 0.2754, 0, 0.9976], ["Ir", "2a", 0.8438, 0, 0.509], ["In", "2a", 0.4073, 0, 0.3021], ["Sn", "2a", 0.4042, 0, 0.698], ["Sn", "2a", 0.7142, 0, 0.8052], ["Sn", "2a", 0.7203, 0, 0.2029]], "relaxed_in": "r²SCAN", "starting_structure": "a calculated one from the Open Quantum Materials Database"}, "values": {"filled_shells": {"Ir 5d": {"electrons_per_atom": 8.3, "centre_eV": -2.43, "lower_mark_eV": -4.2, "upper_mark_eV": -1.0}, "In 5s": {"electrons_per_atom": 1.3, "centre_eV": -5.62, "lower_mark_eV": -8.5, "upper_mark_eV": -1.8}, "In 5p": {"electrons_per_atom": 2.3, "centre_eV": -2.76, "lower_mark_eV": -7.4, "upper_mark_eV": -0.5}, "Sn 5s": {"electrons_per_atom": 1.5, "centre_eV": -7.57, "lower_mark_eV": -9.7, "upper_mark_eV": -2.9}, "Sn 5p": {"electrons_per_atom": 2.9, "centre_eV": -3.01, "lower_mark_eV": -6.4, "upper_mark_eV": -0.6}}, "states_at_the_fermi_level_per_eV_per_atom": 0.44, "mean_states_per_eV_per_atom_in_ranges_from_the_fermi_level": {"−1.5 to 0 eV": 0.59, "−0.3 to 0 eV": 0.47, "0 to 0.3 eV": 0.38, "0 to 1.5 eV": 0.34}, "shares_at_the_fermi_level_percent": {"Sn 5p": 30, "Ir 5d": 27, "Sr 4d": 20, "In 5p": 10, "Sn 5s": 4, "In 5s": 1, "the rest": 8}, "states_at_the_fermi_level_per_eV_per_atom_of_its_element": {"Sr 4d": 0.35, "Ir 5d": 0.48, "In 5s": 0.046, "In 5p": 0.35, "Sn 5s": 0.041, "Sn 5p": 0.35}}, "ground_state": {"method": "r²SCAN", "program": "our DFT code", "energy_above_hull_meV_per_atom": 0, "magnetic_order": "none"}, "notes_on_the_results": {"notes": ["Within 1.5 eV of the Fermi level the density of states, per eV and atom and averaged over about 0.1 eV, is highest (0.84) at the lower end of that range. Within 1.5 eV of the Fermi level it is lowest (0.29) at +1.00 eV."]}, "run_times": {"this_property": ["Our DFT code, r²SCAN single point with density of states, 2 runs (8 atoms, 405 k-points, 2,304-point k-mesh for the density of states): 87 s to 1.7 min each on 16 vCPUs (AMD EPYC).", "Of these, the runs added for the analysis of the shells (methods run: r²SCAN) used 27 vCPU-minutes.", "Of these, the runs added for the analysis of the Fermi level (methods run: r²SCAN) used 23 vCPU-minutes.", "A calculation may also rest on runs that weren't added for it."]}}